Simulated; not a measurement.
{"formula": "GaAl7O12", "space_group": "R-3", "property": "point defect", "of": {"defect": "N on O's site", "site": ["O", "18f", 0.0025, 0.1565, 0.2523]}, "method": {"name": "HSE06 supercell at one k-point, with the atoms relaxed from where r²SCAN left them after a search in PBEsol, and corrected for its size, with r²SCAN's changes of energy in a larger supercell of 160 atoms", "program": "VASP 6.6.1, with our DFT code for the band gap and the permittivities, and pydefect 0.10.1 for the correction", "known_error": "Only two deep acceptors' levels were checked, which were 0.06 and 0.13 eV deeper than measured; those tests had no larger supercell and no relaxation in the hybrid."}, "notes": ["Only the nearest neighbours are listed, so longer bonds may be left out. An element's sites are numbered in the order in which the structure lists them.", "The remaining notes are on the crystal's structure and ground state.", "The gap in r²SCAN is typically 20 to 30% too narrow, by our tests."], "structure": {"cell": {"a": 9.575, "c": 13.056}, "sites": [["Ga", "6c", 0, 0, 0.1435], ["Al", "6c", 0, 0, 0.3511], ["Al", "18f", 0.0017, 0.5011, 0.1475], ["Al", "18f", 0.0024, 0.5004, 0.3514], ["O", "18f", 0.0005, 0.347, 0.7513], ["O", "18f", 0.0025, 0.1565, 0.2523], ["O", "18f", 0.0138, 0.179, 0.5833], ["O", "18f", 0.0139, 0.8276, 0.0815]], "relaxed_in": "r²SCAN", "starting_structure": "an ordered model of a disordered alloy, made by putting other elements into a structure from the Materials Project or the Crystallography Open Database and relaxing it with the learned potential PET-OMat"}, "values": {"host_band_gap_eV": 7.45, "stable_charges": [3, 2, 1, 0, -1], "transition_levels": [{"charges": "+3/+2", "above_valence_band_eV": 0.98, "below_conduction_band_eV": 6.47}, {"charges": "+2/+1", "above_valence_band_eV": 1.18, "below_conduction_band_eV": 6.27}, {"charges": "+1/0", "above_valence_band_eV": 1.4, "below_conduction_band_eV": 6.05}, {"charges": "0/-1", "above_valence_band_eV": 2.82, "below_conduction_band_eV": 4.63}], "capture_of_a_carrier": {"charge_before": 0, "captures": "electron", "zero_phonon_line_eV": 4.63, "relaxation_energy_eV": 1.58, "mean_phonon_energy_meV": 77, "huang_rhys_factor": 20.5, "classical_barrier_to_nonradiative_capture_eV": 1.47, "emission_peak_if_radiative_eV": 3.05, "emission_width_at_300_K_eV": 0.87}}, "ground_state": {"method": "r²SCAN", "program": "our DFT code", "energy_above_hull_meV_per_atom": 8, "magnetic_order": "none"}, "notes_on_the_results": {"notes": ["Charges from +3 to −1 were calculated, in a supercell of 80 atoms whose images lie 9.6 Å apart. There, at one mean-value k-point, away from Γ, VASP relaxed 125 defect structures with PBEsol, and then, with r²SCAN, the best at each charge that the defect held. A relaxation stops, often at its first step in the second functional, once it is predicted to gain under 4 meV more in the first or 8 meV in the second, and that gain is counted. One that runs out of steps may have up to 50 meV left. The size correction (after Kumagai and Oba) uses a static permittivity of 9.6 to 12.0 by axis. Each of three sites of O had its own search through the charges. The numbers here are for the site O2, on which the defect costs least in r²SCAN, to within 0.05 eV, at a charge of 0. Of the four sites that O has, only three were calculated.", "VASP then relaxed the perfect cell and five of the defect's structures in HSE06, on the same lattice. The perfect cell's atoms moved by up to 0.01 Å, which gained 0.01 eV, and the defect's structures were given the same moves beforehand. The valence-band top is the perfect cell's highest level, moved by r²SCAN's step from its k-point to the true top. The gap of 7.45 eV is HSE06's by our DFT code on r²SCAN's structure, plus the 0.05 eV by which relaxing widened it at the cell's k-point.", "With r²SCAN, VASP also relaxed the states that are stable or nearly so in a larger supercell, of 160 atoms whose images lie 11.9 Å apart, and corrected them likewise. That changed their energies by +0.14 eV at +3, +0.09 eV at +2, +0.03 eV at +1, −0.01 eV at 0 and −0.01 eV at −1. HSE06 wasn't run in that cell, and its energies at those charges are given the same changes.", "As the Fermi level rises through the gap, the defect's charge goes from +3 to +2, then +1, then 0, then −1. (+3/+2) lies 0.98 eV above the valence-band top and 6.47 eV below the conduction-band bottom. (+2/+1) lies 1.18 eV above the valence-band top and 6.27 eV below the conduction-band bottom. (+1/0) lies 1.40 eV above the valence-band top and 6.05 eV below the conduction-band bottom. (0/−1) lies 2.82 eV above the valence-band top and 4.63 eV below the conduction-band bottom.", "Counting from the valence-band top, the study from r²SCAN's energies, in HSE06's gap of 7.40 eV on r²SCAN's structure, has (+3/+2) at 0.76 eV; (+2/+1) at 1.26 eV; (+1/0) at 1.27 eV; (0/−1) at 3.00 eV.", "At a charge of −1, it has 3 Al at 1.83 to 1.90 Å and 1 Ga at 1.92 Å, where O had 3 Al at 1.85 to 1.97 Å and 1 Ga at 2.05 Å. At a charge of 0, with one unpaired electron and 77% of the atoms' spin on one N, it has 3 Al at 1.90 to 2.02 Å and 1 Ga at 2.09 Å, where O had 3 Al at 1.85 to 1.97 Å and 1 Ga at 2.05 Å. At a charge of +1, it has 1 O at 1.63 Å and 3 Al at 1.92 to 1.97 Å, where O had 3 Al at 1.85 to 1.97 Å and 1 Ga at 2.05 Å (of which 1 Ga is now 2.32 Å away), and lies 0.4 Å off the site, and one O atom has moved 0.8 Å towards the defect's site. At a charge of +2, with one unpaired electron and 70% of the atoms' spin on one N, it has 1 O at 1.46 Å and 2 Al at 1.96 to 2.08 Å, where O had 3 Al at 1.85 to 1.97 Å and 1 Ga at 2.05 Å (of which 1 Ga is now 2.67 Å away and 1 Al is now 2.10 Å away), and lies 0.6 Å off the site, and one O atom has moved 0.8 Å towards the defect's site. At a charge of +3, it has 2 O at 1.48 Å, where O had 3 Al at 1.85 to 1.97 Å and 1 Ga at 2.05 Å (of which 1 Ga is now 3.21 Å away and 3 Al are now 2.08 to 2.29 Å away), and lies 1.1 Å off the site.", "The defect's own relaxation in HSE06 gained 0.04 eV at +3, 0.04 eV at +2, 0.02 eV at +1, 0.01 eV at 0 and 0.01 eV at −1.", "At a charge of 0 the defect can capture an electron from the conduction-band bottom, which frees 4.63 eV. The atoms then move, by 1.7 amu^½ Å in mass-weighted distance, and give 1.58 eV to phonons, so the emission peaks at 3.05 eV. Of that relaxation, 0.51 eV is the correction for the cell's size, mostly for the ions' polarisation beyond it. The motion and its forces are only those within the cell. By the forces that set off that motion, the phonons' mean energy is 77 meV, and so the Huang–Rhys factor is 21. That makes the band 0.82 eV wide at half its height in the cold, and 0.87 eV at 300 K. The two states' parabolas cross 1.5 eV up, which is the classical barrier to capture without light. Any error in HSE06's gap passes into these energies. Stiff modes rule the phonons' mean energy, so the Huang–Rhys factor is a lower bound. In our one test, HSE06 put the emission of C in GaN 0.6 eV too low.", "The levels on the other sites are only for information, and are from r²SCAN's energies in the first supercell, counted from HSE06's valence-band top. On O1 it costs 0.20 eV more in mid-gap, and has (+3/+2) at 0.84 eV; (+2/0) at 1.32 eV; (0/−1) at 3.15 eV. On O3 it costs 0.25 eV more in mid-gap, and has (+3/+2) at 0.99 eV; (+2/0) at 1.27 eV; (0/−1) at 3.14 eV.", "The charges +2 and +1 are stable by 0.11 eV at most, which is within this method's error, so they may not all be stable. In the study in r²SCAN, the last hole at a charge of +3 is bound hardly more deeply, if at all, than one that traps itself in the perfect crystal, which gains 0.85 eV with its self-interaction avoided. So it may belong or pass to the host, and that charge may not be stable. HSE06 often makes so wide a gap too narrow, by a few tenths of an eV or, in the widest, by over 2 eV, so levels may lie further from one edge or both than is given, and one just inside the true gap may be missed."]}, "run_times": {"this_property": ["Our DFT code, r²SCAN single point (40 atoms, 32 k-points): 21 s on 4 vCPUs (AMD EPYC 7R32).", "Our DFT code, HSE06 single point with band energies (40 atoms, 3×3×3 k-mesh, bands at 4 k-points): 71 s on 16 vCPUs (AMD EPYC 9R45).", "Our DFT code, r²SCAN single point with band energies (40 atoms, 54 k-points, bands at 4 k-points): 31 s on 4 vCPUs (AMD EPYC 7R43).", "Our DFT code, r²SCAN DFPT Γ-point phonons, permittivity and Born charges with their ground state (40 atoms, 32 k-points, further k-points of its own for the field's response): 69 s on 16 vCPUs (AMD EPYC).", "pydefect, finite-size charge corrections, 136 runs: 2 to 3 s each on 4 vCPUs, summing to 5.0 min.", "Its runs, timed or not, include those on the perfect crystal, and the semilocal search for the defect's structures."]}}